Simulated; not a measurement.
{"formula": "WSe2", "space_group": "R3m", "property": "point defect", "of": {"defect": "O on Se's site", "site": ["Se", "3a", 0, 0, 0.2491]}, "method": {"name": "r²SCAN+rVV10 supercell at one k-point, searched from several starting structures in PBEsol, corrected for its size, and set against HSE06's band edges", "program": "VASP 6.6.1, with our DFT code for the band edges and the permittivity, and pydefect 0.10.1 for the correction"}, "notes": ["Charges from +2 to −2 were calculated, in a supercell of 48 atoms whose images lie 10.1 Å apart. There, at one mean-value k-point, away from Γ, VASP relaxed 15 defect structures with PBEsol, and then, with r²SCAN+rVV10, the best at each charge that the defect held. A relaxation stops, often at its first step in the second functional, once it is predicted to gain under 4 meV more in the first or 8 meV in the second, and that gain is counted. One that runs out of steps may have up to 50 meV left. The size correction (after Kumagai and Oba) uses a static permittivity of 6.3 to 14.6 by axis. Of two sites it is on the one that is lowest at a charge of 0, by 0.01 eV in PBEsol. Its other charges were started only there, and on another site its levels may differ.", "O₂ is taken as no richer than at 1000 K and 1 bar, and all else is at 0 K.", "An electron that might trap itself beside it wasn't sought. Only the nearest neighbours are listed, so longer bonds may be left out.", "The remaining notes are on the crystal's structure and ground state.", "The gap in r²SCAN+rVV10 is typically 20 to 30% too narrow, by our tests.", "With spin–orbit coupling a gap in r²SCAN+rVV10 is usually too narrow, so it needn't be nearer the real one than the gap without."], "values": {"host_band_gap_eV": 1.54, "stable_charges": [0], "transition_levels": [], "formation_energy_with_fermi_level_at_valence_band_top_eV": {"0": 0.66}, "formation_energy_with_fermi_level_in_mid_gap_eV": 0.66, "growth_for_these_energies": {"favours_the_defect": "most", "chemical_potentials_from_elements_at_0_K_eV": {"O": -3.22, "Se": -0.92}, "in_equilibrium_with": ["solid WO₂ from the Materials Project"]}}, "structure": {"cell": {"a": 3.302, "c": 19.741}, "sites": [["W", "3a", 0, 0, 0], ["Se", "3a", 0, 0, 0.2491], ["Se", "3a", 0, 0, 0.4177]], "relaxed_in": "r²SCAN+rVV10", "starting_structure": "a calculated one from the Alexandria database"}, "ground_state": {"method": "r²SCAN+rVV10", "program": "our DFT code", "energy_above_hull_meV_per_atom": 0, "magnetic_order": "none"}, "notes_on_the_results": {"notes": ["Aligned by the mean electrostatic potential, HSE06's valence-band top lies 0.18 eV below r²SCAN+rVV10's, and its conduction-band bottom 0.20 eV above r²SCAN+rVV10's, whose gap is 1.16 eV with the supercell's settings. These values leave out spin–orbit coupling, which narrows the ground state's gap by 0.15 eV. Unless it is said below, a deep level stays put while those edges move, so its depth changes by that edge's shift.", "The defect is neutral at every Fermi level, with no level in the gap.", "At a charge of 0, it has 3 W at 2.07 Å, where Se had 3 W at 2.53 Å, and lies 0.7 Å off the site."], "on_the_method": {"known_error": "This sort of defect wasn't checked systematically, but donors' levels deeper than 0.1 eV were 0.4 eV from measured ones on average, and anion vacancies' 0.6 eV; formation energies were 0.5 eV off for Schottky and Frenkel pairs, nearly all in halides, and a like calculation of neutral oxygen vacancies was 0.8 eV off."}}, "run_times": {"this_property": ["Our DFT code, r²SCAN single point, 2 runs (3 atoms): 5 s (196 k-points) and 8 s (722 k-points) on 4 vCPUs (AMD EPYC).", "Our DFT code, r²SCAN single point with band energies, 4 runs (3 atoms): from 5 s (196 k-points, bands at 26 k-points) to 8 s (196 k-points, bands at 112 k-points) on 4 vCPUs (AMD EPYC), summing to 24 s.", "Our DFT code, HSE06 single point with band energies (3 atoms, 256 k-points, bands at 4 k-points): 21 s on 16 vCPUs (AMD EPYC).", "Our DFT code, r²SCAN DFPT Γ-point phonons, permittivity and Born charges with their ground state (3 atoms, 256 k-points, further k-points of its own for the field's response): 15 s on 4 vCPUs (AMD EPYC).", "pydefect, finite-size charge corrections, 11 runs: 2 to 3 s each on 4 vCPUs (Intel Xeon), summing to 23 s.", "Its runs, timed or not, include those on the perfect crystal, and any on an element, but not those behind its hull of competing phases."]}}